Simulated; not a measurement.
{"formula": "K6U5O15(AsO4)2", "space_group": "P2_1/c", "property": "electric field gradients and quadrupole couplings", "method": {"name": "r²SCAN", "program": "dft", "known_error": "In our tests on 74 crystals, 83 quadrupole couplings of various elements lay typically 10% from the measured ones, and within 25% four times in five, though small ones can be far off."}, "notes": ["The gradients are for atoms at rest. Vzz is the tensor's principal value of largest size. A coupling is the size of eQVzz/h, for the isotope's tabulated quadrupole moment Q (Stone, IAEA, INDC(NDS)-0833, 2021). A site's number counts its element's sites in the structure's order. The gradients are calculated with harder PAW data than usual, which can change the gradients at elements other than U by about a tenth.", "Spin–orbit coupling is left out, which can move the gradients at and beside U. In our tests it moved some heavy elements' by next to nothing, and Bi's in Bi₂Se₃ by over half.", "The remaining notes are on the crystal's structure and ground state.", "Where empty 5f levels set the gap, that in r²SCAN can be far narrower than a hybrid functional's, and we haven't tested it against measurement.", "With spin–orbit coupling a gap in r²SCAN is usually too narrow, so it needn't be nearer the real one than the gap without."], "caution": "Some of these results are doubtful; see the notes after them.", "values": {"sites": {"K1": {"Vzz_1e21_V_per_m2": 1.92, "asymmetry": 0.62, "isotope": "39K", "quadrupole_coupling_size_MHz": 2.81, "highest_NQR_line_MHz": 1.49}, "K2": {"Vzz_1e21_V_per_m2": -1.68, "asymmetry": 0.56, "isotope": "39K", "quadrupole_coupling_size_MHz": 2.44, "highest_NQR_line_MHz": 1.28}, "K3": {"Vzz_1e21_V_per_m2": -0.91, "asymmetry": 0.94, "isotope": "39K", "quadrupole_coupling_size_MHz": 1.33, "highest_NQR_line_MHz": 0.755}, "U1": {"Vzz_1e21_V_per_m2": -86.9, "asymmetry": 0.35, "Vzz_axis": "at 89° to its shortest bond (to O)"}, "U2": {"Vzz_1e21_V_per_m2": 65.4, "asymmetry": 0.06, "Vzz_axis": "towards a neighbouring O"}, "U3": {"Vzz_1e21_V_per_m2": 81.3, "asymmetry": 0.24, "Vzz_axis": "towards a neighbouring O"}, "As": {"Vzz_1e21_V_per_m2": 8.85, "asymmetry": 0.93, "isotope": "75As", "quadrupole_coupling_size_MHz": 66.6, "highest_NQR_line_MHz": 37.8}, "O1": {"Vzz_1e21_V_per_m2": -2.54, "asymmetry": 0.84, "isotope": "17O", "quadrupole_coupling_size_MHz": 1.57, "highest_NQR_line_MHz": 0.426}, "O2": {"Vzz_1e21_V_per_m2": -3.62, "asymmetry": 0.19, "isotope": "17O", "quadrupole_coupling_size_MHz": 2.24, "highest_NQR_line_MHz": 0.668}, "O3": {"Vzz_1e21_V_per_m2": -3.88, "asymmetry": 0.26, "isotope": "17O", "quadrupole_coupling_size_MHz": 2.4, "highest_NQR_line_MHz": 0.71}, "O4": {"Vzz_1e21_V_per_m2": 1.7, "asymmetry": 0.71, "isotope": "17O", "quadrupole_coupling_size_MHz": 1.05, "highest_NQR_line_MHz": 0.292}, "O5": {"Vzz_1e21_V_per_m2": 1.54, "asymmetry": 0.18, "isotope": "17O", "quadrupole_coupling_size_MHz": 0.951, "highest_NQR_line_MHz": 0.283}, "O6": {"Vzz_1e21_V_per_m2": 12.4, "asymmetry": 0.1, "isotope": "17O", "quadrupole_coupling_size_MHz": 7.68, "highest_NQR_line_MHz": 2.3}, "O7": {"Vzz_1e21_V_per_m2": 11.3, "asymmetry": 0.32, "isotope": "17O", "quadrupole_coupling_size_MHz": 6.99, "highest_NQR_line_MHz": 2.05}, "O8": {"Vzz_1e21_V_per_m2": 11.4, "asymmetry": 0.3, "isotope": "17O", "quadrupole_coupling_size_MHz": 7.06, "highest_NQR_line_MHz": 2.08}, "O9": {"Vzz_1e21_V_per_m2": 1.53, "asymmetry": 0.99, "isotope": "17O", "quadrupole_coupling_size_MHz": 0.945, "highest_NQR_line_MHz": 0.25}, "O10": {"Vzz_1e21_V_per_m2": 1.64, "asymmetry": 0.22, "isotope": "17O", "quadrupole_coupling_size_MHz": 1.02, "highest_NQR_line_MHz": 0.302}, "O11": {"Vzz_1e21_V_per_m2": 1.43, "asymmetry": 0.34, "isotope": "17O", "quadrupole_coupling_size_MHz": 0.887, "highest_NQR_line_MHz": 0.26}, "O12": {"Vzz_1e21_V_per_m2": 13.5, "asymmetry": 0.13, "isotope": "17O", "quadrupole_coupling_size_MHz": 8.39, "highest_NQR_line_MHz": 2.51}}}, "structure": {"cell": {"a": 6.891, "b": 24.806, "c": 7.148, "beta": 98.89}, "sites": [["K", "4e", 0.2424, 0.2121, 0.697], ["K", "4e", 0.37, 0.1152, 0.2312], ["K", "4e", 0.4552, 0.0405, 0.7345], ["U", "2a", 0, 0, 0], ["U", "4e", 0.0935, 0.5814, 0.016], ["U", "4e", 0.1544, 0.644, 0.5304], ["As", "4e", 0.2865, 0.705, 0.0469], ["O", "2c", 0, 0, 0.5], ["O", "4e", 0.0634, 0.5721, 0.3278], ["O", "4e", 0.1021, 0.5685, 0.7007], ["O", "4e", 0.1061, 0.16, 0.9916], ["O", "4e", 0.161, 0.1074, 0.5337], ["O", "4e", 0.1577, 0.7377, 0.5295], ["O", "4e", 0.1934, 0.6652, 0.8571], ["O", "4e", 0.209, 0.6634, 0.2127], ["O", "4e", 0.2593, 0.022, 0.025], ["O", "4e", 0.3531, 0.5586, 0.0638], ["O", "4e", 0.4186, 0.6313, 0.5674], ["O", "4e", 0.472, 0.2121, 0.4213]], "relaxed_in": "r²SCAN", "starting_structure": "a measured one from the Crystallography Open Database"}, "ground_state": {"method": "r²SCAN", "program": "dft", "energy_above_hull_meV_per_atom": 0, "magnetic_order": "none"}, "notes_on_the_results": {"notes": ["Where the asymmetry is near 1, Vzz's sign and axis say little.", "The remaining notes are on the crystal's structure and ground state.", "The ground state's band edges weren't searched for again with spin–orbit coupling, so its gap with that may be too wide."]}, "run_times": {"this_property": ["r²SCAN single point with electric field gradients (72 atoms, 32 k-points, 800 eV cutoff): 16 min on 16 vCPUs (AMD EPYC)."]}}